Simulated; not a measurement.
{"series": "On surfaces of AlF₃, a metal atom takes 3 hfac in exchange for the surface's halide", "what_changes": "the face or the site", "about": "These values are gathered from the members' own records, and the series may have further members that aren't given here. A pair of members is compared in the methods that have both. The methods disagree on it if two put it in opposite orders, each by more than any stated margin, and it's otherwise too close to tell if one is within that margin. Signs are counted likewise. A percentage is null where the mean size is within the margin. Agreement between methods doesn't show that they're right.", "quantities": [{"quantity": "the energy to take up the last ligand from its acid, in eV", "methods_and_checks": ["A model of a step in thermal atomic layer etching. Materials and reagents are varied systematically, so this pair needn't be a known or workable etch. Each value is the energy of its equation's right side less the left, so a large positive one is a very unfavourable step. What isn't in square brackets is a gas. Each gas is the one written molecule, though some would condense or form dimers, as those of Al and Ga do strongly. Plane-wave PAW DFT, with no zero-point terms. Learned potentials proposed the structures, r²SCAN+rVV10 converged them, and any other method is a single point on those. RPBE has no dispersion term, so can put a state that dispersion binds, as it does a large adsorbed molecule, far too high. This sort missed our check against the temperatures at which chlorosilanes and TiCl₄ begin to etch fluoride powders, which tests only an order. Over 17 cases, the energy of an atom's whole removal from one flat face in r²SCAN+rVV10 put 28 of 38 like pairs (74%) in the measured order, where the mark was 75% and chance gives 50%. Those cases rest on seven slabs, and no other ligand or sort of surface was tested. With two or more ligands on the atom, one search alone can miss a far lower form. "], "members": [{"member": "amorphous AlF₃", "note": "[Al with 2 hfac] + Hhfac → [Al with 3 hfac] + HF. With 3 hfac, the Al atom has moved 2.3 Å from its site, and is already partly removed. hfac is hexafluoroacetylacetonate. Its own record lists a doubt.", "r²SCAN+rVV10": 0.6, "HSE06-D3(BJ)": 0.72, "rev-vdW-DF2": 0.71, "RPBE": 1.63, "ωB97M-V": 0.57}, {"member": "α-AlF₃(01-12) at its fivefold site", "note": "[Al with 2 hfac] + Hhfac → [Al with 3 hfac] + HF. hfac is hexafluoroacetylacetonate. By a learned potential, the surface with 3 hfac on its Al atom and 3 F fewer is metastable by about 3.6 eV.", "r²SCAN+rVV10": 0.99, "HSE06-D3(BJ)": 1.04, "rev-vdW-DF2": 0.92, "RPBE": 1.24, "ωB97M-V": 0.97}, {"member": "α-AlF₃(01-12) at its sixfold site", "note": "[Al with 2 hfac] + Hhfac → [Al with 3 hfac] + HF. With 3 hfac, the Al atom has moved 2.0 Å from its site, and is already partly removed. hfac is hexafluoroacetylacetonate. By a learned potential, the surface with 3 hfac on its Al atom and 3 F fewer is metastable by about 2.2 eV. Its own record lists a doubt.", "r²SCAN+rVV10": 1.12, "HSE06-D3(BJ)": 1.16, "rev-vdW-DF2": 1.21, "RPBE": 1.93, "ωB97M-V": 1.01}, {"member": "α-AlF₃(01-12) with one added AlF₃ unit", "note": "[Al with 2 hfac] + Hhfac → [Al with 3 hfac] + HF. hfac is hexafluoroacetylacetonate. Its own record lists a doubt.", "r²SCAN+rVV10": -0.4, "HSE06-D3(BJ)": 0.0, "rev-vdW-DF2": -0.02, "ωB97M-V": -0.31}, {"member": "α-AlF₃(11-20)", "note": "[Al with 2 hfac] + Hhfac → [Al with 3 hfac] + HF. hfac is hexafluoroacetylacetonate. By a learned potential, the surface with 3 hfac on its Al atom and 3 F fewer is metastable by about 2.4 eV.", "r²SCAN+rVV10": 1.01, "HSE06-D3(BJ)": 1.59, "rev-vdW-DF2": 1.36, "RPBE": 3.22, "ωB97M-V": 0.97}]}, {"quantity": "the energy for the atom to leave with its ligands, in eV", "methods_and_checks": ["A model of a step in thermal atomic layer etching. Materials and reagents are varied systematically, so this pair needn't be a known or workable etch. Each value is the energy of its equation's right side less the left, so a large positive one is a very unfavourable step. What isn't in square brackets is a gas. Each gas is the one written molecule, though some would condense or form dimers, as those of Al and Ga do strongly. Plane-wave PAW DFT, with no zero-point terms. Learned potentials proposed the structures, r²SCAN+rVV10 converged them, and any other method is a single point on those. RPBE has no dispersion term, so can put a state that dispersion binds, as it does a large adsorbed molecule, far too high. This sort missed our check against the temperatures at which chlorosilanes and TiCl₄ begin to etch fluoride powders, which tests only an order. Over 17 cases, the energy of an atom's whole removal from one flat face in r²SCAN+rVV10 put 28 of 38 like pairs (74%) in the measured order, where the mark was 75% and chance gives 50%. Those cases rest on seven slabs, and no other ligand or sort of surface was tested. With two or more ligands on the atom, one search alone can miss a far lower form. "], "members": [{"member": "amorphous AlF₃", "note": "[Al with 3 hfac] → [vacancy] + Al(hfac)₃. With 3 hfac, the Al atom has moved 2.3 Å from its site, and is already partly removed. Its own record lists a doubt.", "r²SCAN+rVV10": 2.88, "HSE06-D3(BJ)": 2.24, "rev-vdW-DF2": 2.13, "RPBE": -0.76, "ωB97M-V": 2.75}, {"member": "α-AlF₃(01-12) at its fivefold site", "note": "[Al with 3 hfac] → [vacancy] + Al(hfac)₃. By a learned potential, the surface with 3 hfac on its Al atom and 3 F fewer is metastable by about 3.6 eV. In r²SCAN+rVV10 the vacancy can heal by 0.7 eV.", "r²SCAN+rVV10": 3.52, "HSE06-D3(BJ)": 2.35, "rev-vdW-DF2": 2.26, "RPBE": -1.88, "ωB97M-V": 3.27}, {"member": "α-AlF₃(01-12) at its sixfold site", "note": "[Al with 3 hfac] → [vacancy] + Al(hfac)₃. With 3 hfac, the Al atom has moved 2.0 Å from its site, and is already partly removed. By a learned potential, the surface with 3 hfac on its Al atom and 3 F fewer is metastable by about 2.2 eV. In r²SCAN+rVV10 the vacancy can heal by 0.8 eV. Its own record lists a doubt.", "r²SCAN+rVV10": 4.25, "HSE06-D3(BJ)": 3.15, "rev-vdW-DF2": 2.88, "RPBE": -1.38, "ωB97M-V": 4.04}, {"member": "α-AlF₃(01-12) with one added AlF₃ unit", "note": "[Al with 3 hfac] → [vacancy] + Al(hfac)₃. Its own record lists a doubt.", "r²SCAN+rVV10": 3.92, "HSE06-D3(BJ)": 2.73, "rev-vdW-DF2": 2.64, "ωB97M-V": 3.58}, {"member": "α-AlF₃(11-20)", "note": "[Al with 3 hfac] → [vacancy] + Al(hfac)₃. By a learned potential, the surface with 3 hfac on its Al atom and 3 F fewer is metastable by about 2.4 eV. In r²SCAN+rVV10 the vacancy can heal by 0.9 eV.", "r²SCAN+rVV10": 3.62, "HSE06-D3(BJ)": 2.36, "rev-vdW-DF2": 2.25, "RPBE": -2.41, "ωB97M-V": 3.42}]}, {"quantity": "the energy of the whole removal from this site, in eV", "methods_and_checks": ["A model of a step in thermal atomic layer etching. Materials and reagents are varied systematically, so this pair needn't be a known or workable etch. Each value is the energy of its equation's right side less the left, so a large positive one is a very unfavourable step. What isn't in square brackets is a gas. Each gas is the one written molecule, though some would condense or form dimers, as those of Al and Ga do strongly. Plane-wave PAW DFT, with no zero-point terms. Learned potentials proposed the structures, r²SCAN+rVV10 converged them, and any other method is a single point on those. RPBE has no dispersion term, so can put a state that dispersion binds, as it does a large adsorbed molecule, far too high. This sort missed our check against the temperatures at which chlorosilanes and TiCl₄ begin to etch fluoride powders, which tests only an order. Over 17 cases, the energy of an atom's whole removal from one flat face in r²SCAN+rVV10 put 28 of 38 like pairs (74%) in the measured order, where the mark was 75% and chance gives 50%. Those cases rest on seven slabs, and no other ligand or sort of surface was tested. With two or more ligands on the atom, one search alone can miss a far lower form. "], "members": [{"member": "amorphous AlF₃", "note": "[surface] + 3 Hhfac → [vacancy] + Al(hfac)₃ + 3 HF. Its own record lists a doubt.", "r²SCAN+rVV10": 2.84, "HSE06-D3(BJ)": 2.47, "rev-vdW-DF2": 2.47, "RPBE": 1.97, "ωB97M-V": 2.61}, {"member": "α-AlF₃(01-12) at its fivefold site", "note": "[surface] + 3 Hhfac → [vacancy] + Al(hfac)₃ + 3 HF. In r²SCAN+rVV10 the vacancy can heal by 0.7 eV.", "r²SCAN+rVV10": 4.14, "HSE06-D3(BJ)": 3.77, "rev-vdW-DF2": 3.54, "RPBE": 2.78, "ωB97M-V": 3.88}, {"member": "α-AlF₃(01-12) at its sixfold site", "note": "[surface] + 3 Hhfac → [vacancy] + Al(hfac)₃ + 3 HF. In r²SCAN+rVV10 the vacancy can heal by 0.8 eV. Its own record lists a doubt.", "r²SCAN+rVV10": 4.21, "HSE06-D3(BJ)": 3.84, "rev-vdW-DF2": 3.59, "RPBE": 2.86, "ωB97M-V": 3.93}, {"member": "α-AlF₃(01-12) with one added AlF₃ unit", "note": "[surface] + 3 Hhfac → [vacancy] + Al(hfac)₃ + 3 HF. Its own record lists a doubt.", "r²SCAN+rVV10": 1.96, "HSE06-D3(BJ)": 1.73, "rev-vdW-DF2": 1.63, "RPBE": 1.36, "ωB97M-V": 1.73}, {"member": "α-AlF₃(11-20)", "note": "[surface] + 3 Hhfac → [vacancy] + Al(hfac)₃ + 3 HF. In r²SCAN+rVV10 the vacancy can heal by 0.9 eV.", "r²SCAN+rVV10": 2.73, "HSE06-D3(BJ)": 2.44, "rev-vdW-DF2": 2.3, "RPBE": 1.78, "ωB97M-V": 2.47}], "agreement": {"margin": 0.03, "all methods but RPBE": {"on_each_member's_sign": {"agree": 5, "disagree": 0}, "on_each_pair's_order": {"agree": 9, "disagree": 0, "too_close_to_tell": 1}}, "all methods": {"on_each_member's_sign": {"agree": 5, "disagree": 0}, "on_each_pair's_order": {"agree": 9, "disagree": 0, "too_close_to_tell": 1}}, "HSE06-D3(BJ) against r²SCAN+rVV10": {"on_each_member's_sign": {"agree": 5, "disagree": 0}, "on_each_pair's_order": {"agree": 9, "disagree": 0, "too_close_to_tell": 1}, "mean_difference": -0.326, "mean_absolute_difference_as_percent_of_the_mean_size": 10.3, "mean_absolute_difference_in_changes_between_members_as_percent_of_their_mean_size": 6.1}, "rev-vdW-DF2 against r²SCAN+rVV10": {"on_each_member's_sign": {"agree": 5, "disagree": 0}, "on_each_pair's_order": {"agree": 10, "disagree": 0}, "mean_difference": -0.47, "mean_absolute_difference_as_percent_of_the_mean_size": 14.8, "mean_absolute_difference_in_changes_between_members_as_percent_of_their_mean_size": 13.7}, "ωB97M-V against r²SCAN+rVV10": {"on_each_member's_sign": {"agree": 5, "disagree": 0}, "on_each_pair's_order": {"agree": 10, "disagree": 0}, "mean_difference": -0.252, "mean_absolute_difference_as_percent_of_the_mean_size": 7.9, "mean_absolute_difference_in_changes_between_members_as_percent_of_their_mean_size": 2.2}, "RPBE against r²SCAN+rVV10": {"on_each_member's_sign": {"agree": 5, "disagree": 0}, "on_each_pair's_order": {"agree": 10, "disagree": 0}, "mean_difference": -1.03, "mean_absolute_difference_as_percent_of_the_mean_size": 32.3, "mean_absolute_difference_in_changes_between_members_as_percent_of_their_mean_size": 33.8}}}]}